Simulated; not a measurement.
{"formula": "Ca5ZnO6", "space_group": "C2/m", "property": "dielectric response", "method": {"name": "r²SCAN perturbation theory, at 0 K", "program": "dft", "known_error": "In our tests against measurements, in r²SCAN, electronic permittivities of main-group and closed-shell compounds were typically 4% too high (65 crystals), and static ones over 40 were from 6 to 130% too high, the largest worst (8, mostly measured at room temperature)."}, "notes": ["The indices and the reflectance, at normal incidence, hold well below the gap and above the vibrations, and the polarisability is by Clausius and Mossotti's relation. A single permittivity is a mean over directions, and the single index and the reflectance follow from the mean electronic permittivity. The principal indices are listed lowest first, and the birefringence is their spread.", "Tensors have x along a and y in the plane of a and b, and a Born tensor is that of the atom at its site's listed position, with a row for each direction of the field. An element's sites are numbered in the structure's order.", "The listed frequencies are harmonic, at Γ and transverse, with each degenerate set given once. Stability away from Γ wasn't calculated.", "The remaining notes are on the crystal's structure and ground state.", "The gap in r²SCAN is typically 20 to 30% too narrow, by our tests."], "structure": {"cell": {"a": 5.769, "b": 10.009, "c": 5.758, "beta": 109.37}, "sites": [["Ca", "2a", 0, 0, 0], ["Ca", "4g", 0, 0.3361, 0], ["Ca", "4h", 0, 0.1672, 0.5], ["Zn", "2d", 0, 0.5, 0.5], ["O", "4i", 0.2589, 0, 0.7417], ["O", "8j", 0.2444, 0.3381, 0.7465]], "relaxed_in": "r²SCAN", "starting_structure": "a calculated one from the Alexandria database"}, "values": {"static_permittivity": 45.0, "electronic_permittivity": 3.74, "ionic_permittivity": 41.2, "refractive_index": 1.93, "principal_refractive_indices": [1.933, 1.933, 1.936], "birefringence": 0.003, "reflectance_below_the_gap": 0.101, "electronic_polarisability_Å3_per_formula_unit": 17.9, "static_permittivity_tensor": [[43.2, 0, 22.0], [0, 35.9, 0], [22.0, 0, 55.9]], "electronic_permittivity_tensor": [[3.74, 0, 0], [0, 3.74, 0], [0, 0, 3.75]], "born_charges_e": [{"site": "Ca1", "mean": 2.37, "tensor": [[2.43, 0, 0.07], [0, 2.23, 0], [0.06, 0, 2.44]]}, {"site": "Ca2", "mean": 2.36, "tensor": [[2.27, 0, -0.04], [0, 2.37, 0], [-0.03, 0, 2.44]]}, {"site": "Ca3", "mean": 2.34, "tensor": [[2.41, 0, 0], [0, 2.4, 0], [0, 0, 2.22]]}, {"site": "Zn", "mean": 2.37, "tensor": [[2.36, 0, 0], [0, 2.34, 0], [0, 0, 2.4]]}, {"site": "O1", "mean": -2.35, "tensor": [[-2.37, 0, 0.05], [0, -2.32, 0], [0.05, 0, -2.34]]}, {"site": "O2", "mean": -2.36, "tensor": [[-2.35, 0.03, -0.03], [0.02, -2.37, 0.05], [-0.02, 0.04, -2.37]]}], "infrared_active_frequencies_cm-1": [46, 71, 88, 192, 204, 215, 244, 266, 276, 297, 301, 365, 367, 372, 376, 384, 433, 435], "permittivity_that_each_adds": [19.5, 7.45, 4.23, 0.04, 0.31, 1.12, 2.27, 2.41, 1.79, 0.05, 0.32, 0.13, 0.42, 0.17, 0.41, 0.48, 0.08, 0.01], "other_optical_frequencies_cm-1": [183, 203, 205, 229, 254, 278, 309, 321, 352, 360, 371, 391, 394, 437, 499], "highest_polar_longitudinal_frequency_cm-1": 575}, "ground_state": {"method": "r²SCAN", "program": "dft", "energy_above_hull_meV_per_atom": 58, "magnetic_order": "none"}, "notes_on_the_results": {"notes": ["Of the 41.2 that the ions add to the mean permittivity, 19.5 comes from the vibration at 46 cm⁻¹ (kinetic energy 69% Zn and 22% O), 7.45 from that at 71 cm⁻¹ (71% Zn and 20% O) and 4.23 from that at 88 cm⁻¹ (72% Zn, 17% O and 11% Ca). The polar vibrations' mean frequency, weighted by what each adds and taken over inverse squares, is 60 cm⁻¹.", "The lowest optical vibration's kinetic energy is 69% Zn and 22% O, and the highest one's 100% O.", "The structure's symmetry forbids piezoelectricity."]}, "run_times": {"this_property": ["r²SCAN DFPT Γ-point phonons, permittivity and Born charges with their ground state (12 atoms, 4×4×4 k-mesh, further k-points of its own for the field's response): 31 s on 16 vCPUs (AMD EPYC)."]}}